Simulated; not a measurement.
{"formula": "La4RhPtBr2", "space_group": "P2/m", "property": "electric field gradients and quadrupole couplings", "method": {"name": "r²SCAN+rVV10", "program": "dft", "known_error": "In our tests on 74 crystals, 83 quadrupole couplings of various elements lay typically 10% from the measured ones, and within 25% four times in five, though small ones can be far off."}, "notes": ["The gradients are for atoms at rest. Vzz is the tensor's principal value of largest size. A coupling is the size of eQVzz/h, for the isotope's tabulated quadrupole moment Q (Stone, IAEA, INDC(NDS)-0833, 2021). A site's number counts its element's sites in the structure's order.", "Spin–orbit coupling is left out, which can move the gradients at and beside Pt. In our tests it moved some heavy elements' by next to nothing, and Bi's in Bi₂Se₃ by over half."], "caution": "Some of these results are doubtful; see the notes after them.", "structure": {"cell": {"a": 7.247, "b": 4.222, "c": 8.163, "beta": 107.04}, "sites": [["La", "2m", 0.2592, 0, 0.8008], ["La", "2n", 0.2308, 0.5, 0.1997], ["Rh", "1a", 0, 0, 0], ["Pt", "1e", 0.5, 0.5, 0], ["Br", "1f", 0, 0.5, 0.5], ["Br", "1g", 0.5, 0, 0.5]], "relaxed_in": "r²SCAN+rVV10", "starting_structure": "a calculated one from the Alexandria database"}, "values": {"sites": {"La1": {"Vzz_1e21_V_per_m2": 2.64, "asymmetry": 0.0, "isotope": "139La", "quadrupole_coupling_size_MHz": 13.2, "highest_NQR_line_MHz": 2.82}, "La2": {"Vzz_1e21_V_per_m2": -0.53, "asymmetry": 0.43, "isotope": "139La", "quadrupole_coupling_size_MHz": 2.65, "highest_NQR_line_MHz": 0.556}, "Rh": {"Vzz_1e21_V_per_m2": -6.31, "asymmetry": 0.84}, "Pt": {"Vzz_1e21_V_per_m2": null}, "Br1": {"Vzz_1e21_V_per_m2": 1.68, "asymmetry": 0.87, "Vzz_axis": "at 42° to its shortest bond (to La)", "isotope": "79Br", "quadrupole_coupling_size_MHz": 12.6, "highest_NQR_line_MHz": 7.03}, "Br2": {"Vzz_1e21_V_per_m2": 0.65, "asymmetry": 0.64, "Vzz_axis": "at 44° to its shortest bond (to La)", "isotope": "79Br", "quadrupole_coupling_size_MHz": 4.89, "highest_NQR_line_MHz": 2.6}}}, "ground_state": {"method": "r²SCAN+rVV10", "program": "dft", "energy_above_hull_meV_per_atom": 0, "magnetic_order": "none"}, "notes_on_the_results": {"notes": ["In 10²¹ V/m², Vzz comes out as −13.3 (asymmetry 0.58) at Pt. That isn't given as a value, since it's what is left of large parts that cancel, on which our codes have disagreed.", "By Löwdin's projections, Br1's p orbital along the axis of Vzz holds 1.76 electrons, and the two across it 1.82 each on average; Br2's p orbital along the axis of Vzz holds 1.77 electrons, and the two across it 1.82 each on average. These counts move charge from anions to cations, so they compare only between sites with like neighbours, and to about 0.03 electron. In our tests an imbalance of under 0.2 electron followed the gradient poorly.", "At La1, La2 and Rh, a coarser mesh of k-points may change the gradient by up to a quarter, or by 0.04 × 10²¹ V/m² where it is small.", "Where the asymmetry is near 1, Vzz's sign and axis say little."]}, "run_times": {"this_property": ["r²SCAN+rVV10 single point with electric field gradients, 2 runs (8 atoms): 23 s (792 k-points) and 52 s (1,680 k-points) on 16 vCPUs (Intel Xeon).", "r²SCAN+rVV10 single point (8 atoms, 360 k-points): 23 s on 16 vCPUs (Intel Xeon).", "Together these used 26 vCPU-minutes."]}}